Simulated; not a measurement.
{"series": "F on the dangling bonds in a stack of SiO₂ on the polar faces of GaN", "what_changes": "the site", "about": "These values are gathered from the members' own records, and the series may have further members that aren't given here. A pair of members is compared in the methods that have both. The methods disagree on it if two put it in opposite orders, each by more than any stated margin, and it's otherwise too close to tell if one is within that margin. Signs are counted likewise. A percentage is null where the mean size is within the margin. Agreement between methods doesn't show that they're right.", "quantities": [{"quantity": "the binding energy against the free atoms or radicals, in eV, with the Fermi level at mid-gap in GaN", "methods_and_checks": ["Plane-wave PAW DFT, with waves that fade out about a cutoff of 510 eV and end at 561, the one k-point (¼, ¼, ¼) and 0.01 eV of Gaussian smearing. The meta-GGA r²SCAN and the screened hybrid HSE06 each relaxed all the atoms, at a fixed lattice. The learned potential PET-MAD proposed the forms. Each defect is in its lowest held charge, and a group such as OH is whole unless a note says otherwise. A layer's band edges are calculated apart, in the same functional on a k-mesh, and lined up by the potential at its inner atoms. They are the bulk material's, and lack a thin layer's confinement, though a monolayer's are those of the lone sheet. A crystal's have r²SCAN's shift from spin–orbit coupling, which nothing else has, and a glass's lie in the tails of its bands. Against 10 measured activation energies of H₂'s reaction with dangling bonds and of the H's loss, with zero-point terms, HSE06 was 0.35 eV off on average (16% of their size). That missed our marks, but beat predicting no change between like cases. The others' mean misses were: HISS 0.36 eV (17%), r²SCAN 0.39 eV (18%). At the Si and Ge of a channel, its barriers counted from H₂ in the gas were on average 0.33 eV too low (21%), and its energies to free an H atom 0.48 eV too high (18%). Some of the measured barriers count from H₂ dissolved in the oxide, which could move that first error by 0.1 eV (6%) either way. Those are all in Si, SiGe, SiC or SiO₂, and no other material's, passivant's or step's energy was checked. r²SCAN's anharmonic X–H stretches were on average 2.6% from 12 measured ones, some of them on free surfaces. That failed our check, as it did no better between like cases than predicting no change. Against 10 measured levels of dangling bonds at Si and SiC under SiO₂, HSE06 was 0.58 eV off on average (28% of the gap). That failed our check, as it did no better between like cases than predicting no change. On Si its +1/0 levels were on average 0.31 eV too low (28%), and its 0/−1 levels 0.13 eV too high (12%). On SiC those of a C adatom over a second-layer C, which may not be the measured centre, were 2.01 eV too high (62%). On the hollow site, which was tried afterwards, its +1/0 level was 0.43 eV too low (13%), and its 0/−1 level 0.92 eV too high (28%). Against 46 measured levels of main-group defects in bulk crystals, placed in the middle of such stacks' channels, HSE06 gave a value for 43, and was 0.13 eV off on average (7% of the gap). That missed our marks, but beat predicting no change between like cases. Against 24 measured levels of transition metals placed likewise, HSE06 was 0.18 eV off on average (13% of the gap). That passed our check. Against 9 measured levels in insulators, which are less surely assigned, HSE06 gave a value for 7, and was 0.54 eV off on average (8% of the insulator's calculated gap), mostly too low. That missed our marks, but beat predicting no change between like cases. Against 36 measured valence offsets at insulators, HSE06 was 0.73 eV off on average (36% of their size), mostly too low. That missed our marks, but beat predicting no change between like cases. HSE06's isotropic hyperfine couplings were a median of 22% from 9 measured ones. That missed our marks, but beat predicting no change between like cases. For SiO₂ on the polar faces of GaN, the HSE06 barrier for holes from GaN into amorphous SiO₂, at its (0001) face, is 1.16 eV (53%) under the median of 4 laboratories' measurements, which span 1.4 eV. For SiO₂ on the polar faces of GaN, the HSE06 barrier for holes from GaN into amorphous SiO₂, at its (000-1) face, is 1.60 eV (60%) under the median of 2 laboratories' measurements, which span 1.1 eV. For SiO₂ on the polar faces of GaN, the HSE06 barrier for electrons from GaN into amorphous SiO₂, at its (0001) face, is 0.31 eV (11%) over one laboratory's measurement. For SiO₂ on the polar faces of GaN, the HSE06 barrier for electrons from GaN into amorphous SiO₂, at its (000-1) face, is 1.10 eV (52%) over one laboratory's measurement."], "members": [{"member": "a dangling bond on Ga, backed by three N, at H155, 0.7 Å into the GaN from interface 1, the Ga face, (0001), of GaN under SiO₂", "note": "At mid-gap HSE06 has the charge +1 when bare, and 0 with the passivant. The stack was built round an H atom at this site, so a larger passivant may have less room than one that was there as the insulator grew.", "HSE06": 3.81, "HISS": 3.94, "r²SCAN": 4.27}, {"member": "a dangling bond on Ga, backed by three N, at H156, 0.6 Å into the GaN from interface 1, the Ga face, (0001), of GaN under SiO₂", "note": "At mid-gap HSE06 has the charge +1 when bare, and 0 with the passivant. The stack was built round an H atom at this site, so a larger passivant may have less room than one that was there as the insulator grew.", "HSE06": 3.96, "HISS": 4.09, "r²SCAN": 4.43}, {"member": "a dangling bond on N, backed by three Ga, at H173, 1.1 Å into the GaN from interface 2, the N face, (000-1), of GaN under SiO₂", "note": "The stack was built round an H atom at this site, so a larger passivant may have less room than one that was there as the insulator grew. In HSE06's charge −1 the passivant has left the defect's own atoms, and bonds to Ga169. In HSE06's charge −2 the passivant has left the defect's own atoms, and bonds to Ga169 and Si196. With the passivant: In HSE06's charge −1 and −2 every held start rebonded, so that the defect left the site at which it was made, or spread into the glass. A level to a charge that stayed includes that rearrangement, which needn't be undone when the carrier returns. ", "HSE06": 1.95, "HISS": 1.88, "r²SCAN": 2.07}, {"member": "a dangling bond on N, backed by three Ga, at H174, 1.0 Å into the GaN from interface 2, the N face, (000-1), of GaN under SiO₂", "note": "The stack was built round an H atom at this site, so a larger passivant may have less room than one that was there as the insulator grew. In HSE06's charge −1 the passivant has left the defect's own atoms, and bonds to Ga29 and Si192. In HSE06's charge −2 the passivant has left the defect's own atoms, and bonds to Ga29 and Si192. With the passivant: In HSE06's charge −1 and −2 every held start rebonded, so that the defect left the site at which it was made, or spread into the glass. A level to a charge that stayed includes that rearrangement, which needn't be undone when the carrier returns.", "HSE06": 2.0, "HISS": 1.97, "r²SCAN": 2.19}, {"member": "a dangling bond on N, backed by three Ga, at H175, 1.1 Å into the GaN from interface 2, the N face, (000-1), of GaN under SiO₂", "note": "The stack was built round an H atom at this site, so a larger passivant may have less room than one that was there as the insulator grew. In HSE06's charge −1 the passivant has left the defect's own atoms, and bonds to Ga18 and Si209. In HSE06's charge −2 the passivant has left the defect's own atoms, and bonds to Si209. With the passivant: In HSE06's charge −1 and −2 every held start rebonded, so that the defect left the site at which it was made, or spread into the glass. A level to a charge that stayed includes that rearrangement, which needn't be undone when the carrier returns.", "HSE06": 2.22, "HISS": 2.13, "r²SCAN": 2.23}, {"member": "a dangling bond on N, backed by three Ga, at H176, 1.1 Å into the GaN from interface 2, the N face, (000-1), of GaN under SiO₂", "note": "At mid-gap HSE06 has the charge 0 when bare, and −1 with the passivant. The stack was built round an H atom at this site, so a larger passivant may have less room than one that was there as the insulator grew. In HSE06's charge −1 the passivant has left the defect's own atoms, and bonds to Ga18 and Si209. In HSE06's charge −2 the passivant has left the defect's own atoms, and bonds to Ga18 and Si209. With the passivant: In HSE06's charge −1 and −2 every held start rebonded, so that the defect left the site at which it was made, or spread into the glass. A level to a charge that stayed includes that rearrangement, which needn't be undone when the carrier returns. With the passivant: In r²SCAN charge 0 lies 0.28 eV lower, by its relaxation alone, once the defect has moved to a site nearby, which isn't counted here. ", "HSE06": 1.76, "HISS": 1.83, "r²SCAN": 2.24}], "agreement": {"margin": 0.05, "all methods": {"on_each_member's_sign": {"agree": 6, "disagree": 0}, "on_each_pair's_order": {"agree": 10, "disagree": 1, "too_close_to_tell": 4}}, "HISS against HSE06": {"on_each_member's_sign": {"agree": 6, "disagree": 0}, "on_each_pair's_order": {"agree": 13, "disagree": 0, "too_close_to_tell": 2}, "mean_difference": 0.0233, "mean_absolute_difference_as_percent_of_the_mean_size": 3.3, "mean_absolute_difference_in_changes_between_members_as_percent_of_their_mean_size": 10.7}, "r²SCAN against HSE06": {"on_each_member's_sign": {"agree": 6, "disagree": 0}, "on_each_pair's_order": {"agree": 10, "disagree": 1, "too_close_to_tell": 4}, "mean_difference": 0.288, "mean_absolute_difference_as_percent_of_the_mean_size": 11.0, "mean_absolute_difference_in_changes_between_members_as_percent_of_their_mean_size": 21.8}}}, {"quantity": "the energy that passivation takes up, in eV, with atoms exchanged with their elements and the Fermi level at mid-gap in GaN", "methods_and_checks": ["Plane-wave PAW DFT, with waves that fade out about a cutoff of 510 eV and end at 561, the one k-point (¼, ¼, ¼) and 0.01 eV of Gaussian smearing. The meta-GGA r²SCAN and the screened hybrid HSE06 each relaxed all the atoms, at a fixed lattice. The learned potential PET-MAD proposed the forms. Each defect is in its lowest held charge, and a group such as OH is whole unless a note says otherwise. A layer's band edges are calculated apart, in the same functional on a k-mesh, and lined up by the potential at its inner atoms. They are the bulk material's, and lack a thin layer's confinement, though a monolayer's are those of the lone sheet. A crystal's have r²SCAN's shift from spin–orbit coupling, which nothing else has, and a glass's lie in the tails of its bands. Against 10 measured activation energies of H₂'s reaction with dangling bonds and of the H's loss, with zero-point terms, HSE06 was 0.35 eV off on average (16% of their size). That missed our marks, but beat predicting no change between like cases. The others' mean misses were: HISS 0.36 eV (17%), r²SCAN 0.39 eV (18%). At the Si and Ge of a channel, its barriers counted from H₂ in the gas were on average 0.33 eV too low (21%), and its energies to free an H atom 0.48 eV too high (18%). Some of the measured barriers count from H₂ dissolved in the oxide, which could move that first error by 0.1 eV (6%) either way. Those are all in Si, SiGe, SiC or SiO₂, and no other material's, passivant's or step's energy was checked. r²SCAN's anharmonic X–H stretches were on average 2.6% from 12 measured ones, some of them on free surfaces. That failed our check, as it did no better between like cases than predicting no change. Against 10 measured levels of dangling bonds at Si and SiC under SiO₂, HSE06 was 0.58 eV off on average (28% of the gap). That failed our check, as it did no better between like cases than predicting no change. On Si its +1/0 levels were on average 0.31 eV too low (28%), and its 0/−1 levels 0.13 eV too high (12%). On SiC those of a C adatom over a second-layer C, which may not be the measured centre, were 2.01 eV too high (62%). On the hollow site, which was tried afterwards, its +1/0 level was 0.43 eV too low (13%), and its 0/−1 level 0.92 eV too high (28%). Against 46 measured levels of main-group defects in bulk crystals, placed in the middle of such stacks' channels, HSE06 gave a value for 43, and was 0.13 eV off on average (7% of the gap). That missed our marks, but beat predicting no change between like cases. Against 24 measured levels of transition metals placed likewise, HSE06 was 0.18 eV off on average (13% of the gap). That passed our check. Against 9 measured levels in insulators, which are less surely assigned, HSE06 gave a value for 7, and was 0.54 eV off on average (8% of the insulator's calculated gap), mostly too low. That missed our marks, but beat predicting no change between like cases. Against 36 measured valence offsets at insulators, HSE06 was 0.73 eV off on average (36% of their size), mostly too low. That missed our marks, but beat predicting no change between like cases. HSE06's isotropic hyperfine couplings were a median of 22% from 9 measured ones. That missed our marks, but beat predicting no change between like cases. For SiO₂ on the polar faces of GaN, the HSE06 barrier for holes from GaN into amorphous SiO₂, at its (0001) face, is 1.16 eV (53%) under the median of 4 laboratories' measurements, which span 1.4 eV. For SiO₂ on the polar faces of GaN, the HSE06 barrier for holes from GaN into amorphous SiO₂, at its (000-1) face, is 1.60 eV (60%) under the median of 2 laboratories' measurements, which span 1.1 eV. For SiO₂ on the polar faces of GaN, the HSE06 barrier for electrons from GaN into amorphous SiO₂, at its (0001) face, is 0.31 eV (11%) over one laboratory's measurement. For SiO₂ on the polar faces of GaN, the HSE06 barrier for electrons from GaN into amorphous SiO₂, at its (000-1) face, is 1.10 eV (52%) over one laboratory's measurement."], "members": [{"member": "a dangling bond on Ga, backed by three N, at H155, 0.7 Å into the GaN from interface 1, the Ga face, (0001), of GaN under SiO₂", "note": "At mid-gap HSE06 has the charge +1 when bare, and 0 with the passivant. The stack was built round an H atom at this site, so a larger passivant may have less room than one that was there as the insulator grew.", "HSE06": -3.03, "HISS": -3.29, "r²SCAN": -3.42}, {"member": "a dangling bond on Ga, backed by three N, at H156, 0.6 Å into the GaN from interface 1, the Ga face, (0001), of GaN under SiO₂", "note": "At mid-gap HSE06 has the charge +1 when bare, and 0 with the passivant. The stack was built round an H atom at this site, so a larger passivant may have less room than one that was there as the insulator grew.", "HSE06": -3.19, "HISS": -3.44, "r²SCAN": -3.57}, {"member": "a dangling bond on N, backed by three Ga, at H173, 1.1 Å into the GaN from interface 2, the N face, (000-1), of GaN under SiO₂", "note": "The stack was built round an H atom at this site, so a larger passivant may have less room than one that was there as the insulator grew. In HSE06's charge −1 the passivant has left the defect's own atoms, and bonds to Ga169. In HSE06's charge −2 the passivant has left the defect's own atoms, and bonds to Ga169 and Si196. With the passivant: In HSE06's charge −1 and −2 every held start rebonded, so that the defect left the site at which it was made, or spread into the glass. A level to a charge that stayed includes that rearrangement, which needn't be undone when the carrier returns. ", "HSE06": -1.18, "HISS": -1.23, "r²SCAN": -1.21}, {"member": "a dangling bond on N, backed by three Ga, at H174, 1.0 Å into the GaN from interface 2, the N face, (000-1), of GaN under SiO₂", "note": "The stack was built round an H atom at this site, so a larger passivant may have less room than one that was there as the insulator grew. In HSE06's charge −1 the passivant has left the defect's own atoms, and bonds to Ga29 and Si192. In HSE06's charge −2 the passivant has left the defect's own atoms, and bonds to Ga29 and Si192. With the passivant: In HSE06's charge −1 and −2 every held start rebonded, so that the defect left the site at which it was made, or spread into the glass. A level to a charge that stayed includes that rearrangement, which needn't be undone when the carrier returns.", "HSE06": -1.23, "HISS": -1.32, "r²SCAN": -1.33}, {"member": "a dangling bond on N, backed by three Ga, at H175, 1.1 Å into the GaN from interface 2, the N face, (000-1), of GaN under SiO₂", "note": "The stack was built round an H atom at this site, so a larger passivant may have less room than one that was there as the insulator grew. In HSE06's charge −1 the passivant has left the defect's own atoms, and bonds to Ga18 and Si209. In HSE06's charge −2 the passivant has left the defect's own atoms, and bonds to Si209. With the passivant: In HSE06's charge −1 and −2 every held start rebonded, so that the defect left the site at which it was made, or spread into the glass. A level to a charge that stayed includes that rearrangement, which needn't be undone when the carrier returns.", "HSE06": -1.45, "HISS": -1.48, "r²SCAN": -1.38}, {"member": "a dangling bond on N, backed by three Ga, at H176, 1.1 Å into the GaN from interface 2, the N face, (000-1), of GaN under SiO₂", "note": "At mid-gap HSE06 has the charge 0 when bare, and −1 with the passivant. The stack was built round an H atom at this site, so a larger passivant may have less room than one that was there as the insulator grew. In HSE06's charge −1 the passivant has left the defect's own atoms, and bonds to Ga18 and Si209. In HSE06's charge −2 the passivant has left the defect's own atoms, and bonds to Ga18 and Si209. With the passivant: In HSE06's charge −1 and −2 every held start rebonded, so that the defect left the site at which it was made, or spread into the glass. A level to a charge that stayed includes that rearrangement, which needn't be undone when the carrier returns. With the passivant: In r²SCAN charge 0 lies 0.28 eV lower, by its relaxation alone, once the defect has moved to a site nearby, which isn't counted here. ", "HSE06": -0.98, "HISS": -1.18, "r²SCAN": -1.38}], "agreement": {"margin": 0.05, "all methods": {"on_each_member's_sign": {"agree": 6, "disagree": 0}, "on_each_pair's_order": {"agree": 10, "disagree": 1, "too_close_to_tell": 4}}, "HISS against HSE06": {"on_each_member's_sign": {"agree": 6, "disagree": 0}, "on_each_pair's_order": {"agree": 13, "disagree": 0, "too_close_to_tell": 2}, "mean_difference": -0.147, "mean_absolute_difference_as_percent_of_the_mean_size": 8.0, "mean_absolute_difference_in_changes_between_members_as_percent_of_their_mean_size": 11.1}, "r²SCAN against HSE06": {"on_each_member's_sign": {"agree": 6, "disagree": 0}, "on_each_pair's_order": {"agree": 10, "disagree": 1, "too_close_to_tell": 4}, "mean_difference": -0.205, "mean_absolute_difference_as_percent_of_the_mean_size": 12.4, "mean_absolute_difference_in_changes_between_members_as_percent_of_their_mean_size": 22.1}}}, {"quantity": "the level 0/−1 with the passivant, in eV over the valence edge of GaN", "methods_and_checks": ["Plane-wave PAW DFT, with waves that fade out about a cutoff of 510 eV and end at 561, the one k-point (¼, ¼, ¼) and 0.01 eV of Gaussian smearing. The meta-GGA r²SCAN and the screened hybrid HSE06 each relaxed all the atoms, at a fixed lattice. The learned potential PET-MAD proposed the forms. Each defect is in its lowest held charge, and a group such as OH is whole unless a note says otherwise. A layer's band edges are calculated apart, in the same functional on a k-mesh, and lined up by the potential at its inner atoms. They are the bulk material's, and lack a thin layer's confinement, though a monolayer's are those of the lone sheet. A crystal's have r²SCAN's shift from spin–orbit coupling, which nothing else has, and a glass's lie in the tails of its bands. Against 10 measured activation energies of H₂'s reaction with dangling bonds and of the H's loss, with zero-point terms, HSE06 was 0.35 eV off on average (16% of their size). That missed our marks, but beat predicting no change between like cases. The others' mean misses were: HISS 0.36 eV (17%), r²SCAN 0.39 eV (18%). At the Si and Ge of a channel, its barriers counted from H₂ in the gas were on average 0.33 eV too low (21%), and its energies to free an H atom 0.48 eV too high (18%). Some of the measured barriers count from H₂ dissolved in the oxide, which could move that first error by 0.1 eV (6%) either way. Those are all in Si, SiGe, SiC or SiO₂, and no other material's, passivant's or step's energy was checked. r²SCAN's anharmonic X–H stretches were on average 2.6% from 12 measured ones, some of them on free surfaces. That failed our check, as it did no better between like cases than predicting no change. Against 10 measured levels of dangling bonds at Si and SiC under SiO₂, HSE06 was 0.58 eV off on average (28% of the gap). That failed our check, as it did no better between like cases than predicting no change. On Si its +1/0 levels were on average 0.31 eV too low (28%), and its 0/−1 levels 0.13 eV too high (12%). On SiC those of a C adatom over a second-layer C, which may not be the measured centre, were 2.01 eV too high (62%). On the hollow site, which was tried afterwards, its +1/0 level was 0.43 eV too low (13%), and its 0/−1 level 0.92 eV too high (28%). Against 46 measured levels of main-group defects in bulk crystals, placed in the middle of such stacks' channels, HSE06 gave a value for 43, and was 0.13 eV off on average (7% of the gap). That missed our marks, but beat predicting no change between like cases. Against 24 measured levels of transition metals placed likewise, HSE06 was 0.18 eV off on average (13% of the gap). That passed our check. Against 9 measured levels in insulators, which are less surely assigned, HSE06 gave a value for 7, and was 0.54 eV off on average (8% of the insulator's calculated gap), mostly too low. That missed our marks, but beat predicting no change between like cases. Against 36 measured valence offsets at insulators, HSE06 was 0.73 eV off on average (36% of their size), mostly too low. That missed our marks, but beat predicting no change between like cases. HSE06's isotropic hyperfine couplings were a median of 22% from 9 measured ones. That missed our marks, but beat predicting no change between like cases. For SiO₂ on the polar faces of GaN, the HSE06 barrier for holes from GaN into amorphous SiO₂, at its (0001) face, is 1.16 eV (53%) under the median of 4 laboratories' measurements, which span 1.4 eV. For SiO₂ on the polar faces of GaN, the HSE06 barrier for holes from GaN into amorphous SiO₂, at its (000-1) face, is 1.60 eV (60%) under the median of 2 laboratories' measurements, which span 1.1 eV. For SiO₂ on the polar faces of GaN, the HSE06 barrier for electrons from GaN into amorphous SiO₂, at its (0001) face, is 0.31 eV (11%) over one laboratory's measurement. For SiO₂ on the polar faces of GaN, the HSE06 barrier for electrons from GaN into amorphous SiO₂, at its (000-1) face, is 1.10 eV (52%) over one laboratory's measurement."], "members": [{"member": "a dangling bond on N, backed by three Ga, at H173, 1.1 Å into the GaN from interface 2, the N face, (000-1), of GaN under SiO₂", "note": "In HSE06 these two charges are never the lowest together. The stack was built round an H atom at this site, so a larger passivant may have less room than one that was there as the insulator grew. In HSE06's charge −1 the passivant has left the defect's own atoms, and bonds to Ga169. In HSE06's charge −2 the passivant has left the defect's own atoms, and bonds to Ga169 and Si196. With the passivant: In HSE06's charge −1 and −2 every held start rebonded, so that the defect left the site at which it was made, or spread into the glass. A level to a charge that stayed includes that rearrangement, which needn't be undone when the carrier returns. ", "HSE06": 2.35, "HISS": 2.64, "TASK": 1.77, "r²SCAN": 1.56}, {"member": "a dangling bond on N, backed by three Ga, at H174, 1.0 Å into the GaN from interface 2, the N face, (000-1), of GaN under SiO₂", "note": "The stack was built round an H atom at this site, so a larger passivant may have less room than one that was there as the insulator grew. In HSE06's charge −1 the passivant has left the defect's own atoms, and bonds to Ga29 and Si192. In HSE06's charge −2 the passivant has left the defect's own atoms, and bonds to Ga29 and Si192. With the passivant: In HSE06's charge −1 and −2 every held start rebonded, so that the defect left the site at which it was made, or spread into the glass. A level to a charge that stayed includes that rearrangement, which needn't be undone when the carrier returns.", "HSE06": 1.87, "HISS": 2.0, "TASK": 1.27, "r²SCAN": 1.11}, {"member": "a dangling bond on N, backed by three Ga, at H175, 1.1 Å into the GaN from interface 2, the N face, (000-1), of GaN under SiO₂", "note": "The stack was built round an H atom at this site, so a larger passivant may have less room than one that was there as the insulator grew. In HSE06's charge −1 the passivant has left the defect's own atoms, and bonds to Ga18 and Si209. In HSE06's charge −2 the passivant has left the defect's own atoms, and bonds to Si209. With the passivant: In HSE06's charge −1 and −2 every held start rebonded, so that the defect left the site at which it was made, or spread into the glass. A level to a charge that stayed includes that rearrangement, which needn't be undone when the carrier returns.", "HSE06": 2.1, "HISS": 2.36, "TASK": 1.18, "r²SCAN": 1.29}, {"member": "a dangling bond on N, backed by three Ga, at H176, 1.1 Å into the GaN from interface 2, the N face, (000-1), of GaN under SiO₂", "note": "The stack was built round an H atom at this site, so a larger passivant may have less room than one that was there as the insulator grew. In HSE06's charge −1 the passivant has left the defect's own atoms, and bonds to Ga18 and Si209. In HSE06's charge −2 the passivant has left the defect's own atoms, and bonds to Ga18 and Si209. With the passivant: In HSE06's charge −1 and −2 every held start rebonded, so that the defect left the site at which it was made, or spread into the glass. A level to a charge that stayed includes that rearrangement, which needn't be undone when the carrier returns. With the passivant: In r²SCAN charge 0 lies 0.28 eV lower, by its relaxation alone, once the defect has moved to a site nearby, which isn't counted here. ", "HSE06": 1.29, "HISS": 1.49, "TASK": 0.47, "r²SCAN": 0.55}], "agreement": {"margin": 0.05, "HISS against HSE06": {"on_each_member's_sign": {"agree": 4, "disagree": 0}, "on_each_pair's_order": {"agree": 6, "disagree": 0}, "mean_difference": 0.22, "mean_absolute_difference_as_percent_of_the_mean_size": 11.6, "mean_absolute_difference_in_changes_between_members_as_percent_of_their_mean_size": 15.8}, "TASK against HSE06": {"on_each_member's_sign": {"agree": 4, "disagree": 0}, "on_each_pair's_order": {"agree": 5, "disagree": 1}, "mean_difference": -0.73, "mean_absolute_difference_as_percent_of_the_mean_size": 38.4, "mean_absolute_difference_in_changes_between_members_as_percent_of_their_mean_size": 36.4}, "r²SCAN against HSE06": {"on_each_member's_sign": {"agree": 4, "disagree": 0}, "on_each_pair's_order": {"agree": 6, "disagree": 0}, "mean_difference": -0.775, "mean_absolute_difference_as_percent_of_the_mean_size": 40.7, "mean_absolute_difference_in_changes_between_members_as_percent_of_their_mean_size": 7.0}}}, {"quantity": "the level −1/−2 with the passivant, in eV over the valence edge of GaN", "methods_and_checks": ["Plane-wave PAW DFT, with waves that fade out about a cutoff of 510 eV and end at 561, the one k-point (¼, ¼, ¼) and 0.01 eV of Gaussian smearing. The meta-GGA r²SCAN and the screened hybrid HSE06 each relaxed all the atoms, at a fixed lattice. The learned potential PET-MAD proposed the forms. Each defect is in its lowest held charge, and a group such as OH is whole unless a note says otherwise. A layer's band edges are calculated apart, in the same functional on a k-mesh, and lined up by the potential at its inner atoms. They are the bulk material's, and lack a thin layer's confinement, though a monolayer's are those of the lone sheet. A crystal's have r²SCAN's shift from spin–orbit coupling, which nothing else has, and a glass's lie in the tails of its bands. Against 10 measured activation energies of H₂'s reaction with dangling bonds and of the H's loss, with zero-point terms, HSE06 was 0.35 eV off on average (16% of their size). That missed our marks, but beat predicting no change between like cases. The others' mean misses were: HISS 0.36 eV (17%), r²SCAN 0.39 eV (18%). At the Si and Ge of a channel, its barriers counted from H₂ in the gas were on average 0.33 eV too low (21%), and its energies to free an H atom 0.48 eV too high (18%). Some of the measured barriers count from H₂ dissolved in the oxide, which could move that first error by 0.1 eV (6%) either way. Those are all in Si, SiGe, SiC or SiO₂, and no other material's, passivant's or step's energy was checked. r²SCAN's anharmonic X–H stretches were on average 2.6% from 12 measured ones, some of them on free surfaces. That failed our check, as it did no better between like cases than predicting no change. Against 10 measured levels of dangling bonds at Si and SiC under SiO₂, HSE06 was 0.58 eV off on average (28% of the gap). That failed our check, as it did no better between like cases than predicting no change. On Si its +1/0 levels were on average 0.31 eV too low (28%), and its 0/−1 levels 0.13 eV too high (12%). On SiC those of a C adatom over a second-layer C, which may not be the measured centre, were 2.01 eV too high (62%). On the hollow site, which was tried afterwards, its +1/0 level was 0.43 eV too low (13%), and its 0/−1 level 0.92 eV too high (28%). Against 46 measured levels of main-group defects in bulk crystals, placed in the middle of such stacks' channels, HSE06 gave a value for 43, and was 0.13 eV off on average (7% of the gap). That missed our marks, but beat predicting no change between like cases. Against 24 measured levels of transition metals placed likewise, HSE06 was 0.18 eV off on average (13% of the gap). That passed our check. Against 9 measured levels in insulators, which are less surely assigned, HSE06 gave a value for 7, and was 0.54 eV off on average (8% of the insulator's calculated gap), mostly too low. That missed our marks, but beat predicting no change between like cases. Against 36 measured valence offsets at insulators, HSE06 was 0.73 eV off on average (36% of their size), mostly too low. That missed our marks, but beat predicting no change between like cases. HSE06's isotropic hyperfine couplings were a median of 22% from 9 measured ones. That missed our marks, but beat predicting no change between like cases. For SiO₂ on the polar faces of GaN, the HSE06 barrier for holes from GaN into amorphous SiO₂, at its (0001) face, is 1.16 eV (53%) under the median of 4 laboratories' measurements, which span 1.4 eV. For SiO₂ on the polar faces of GaN, the HSE06 barrier for holes from GaN into amorphous SiO₂, at its (000-1) face, is 1.60 eV (60%) under the median of 2 laboratories' measurements, which span 1.1 eV. For SiO₂ on the polar faces of GaN, the HSE06 barrier for electrons from GaN into amorphous SiO₂, at its (0001) face, is 0.31 eV (11%) over one laboratory's measurement. For SiO₂ on the polar faces of GaN, the HSE06 barrier for electrons from GaN into amorphous SiO₂, at its (000-1) face, is 1.10 eV (52%) over one laboratory's measurement."], "members": [{"member": "a dangling bond on N, backed by three Ga, at H173, 1.1 Å into the GaN from interface 2, the N face, (000-1), of GaN under SiO₂", "note": "In HSE06 these two charges are never the lowest together. The stack was built round an H atom at this site, so a larger passivant may have less room than one that was there as the insulator grew. In HSE06's charge −1 the passivant has left the defect's own atoms, and bonds to Ga169. In HSE06's charge −2 the passivant has left the defect's own atoms, and bonds to Ga169 and Si196. With the passivant: In HSE06's charge −1 and −2 every held start rebonded, so that the defect left the site at which it was made, or spread into the glass. A level to a charge that stayed includes that rearrangement, which needn't be undone when the carrier returns. ", "HSE06": 2.24, "HISS": 2.68, "TASK": 1.77, "r²SCAN": 1.81}, {"member": "a dangling bond on N, backed by three Ga, at H174, 1.0 Å into the GaN from interface 2, the N face, (000-1), of GaN under SiO₂", "note": "The stack was built round an H atom at this site, so a larger passivant may have less room than one that was there as the insulator grew. In HSE06's charge −1 the passivant has left the defect's own atoms, and bonds to Ga29 and Si192. In HSE06's charge −2 the passivant has left the defect's own atoms, and bonds to Ga29 and Si192. With the passivant: In HSE06's charge −1 and −2 every held start rebonded, so that the defect left the site at which it was made, or spread into the glass. A level to a charge that stayed includes that rearrangement, which needn't be undone when the carrier returns.", "HSE06": 2.22, "HISS": 2.66, "TASK": 1.79, "r²SCAN": 1.72}, {"member": "a dangling bond on N, backed by three Ga, at H175, 1.1 Å into the GaN from interface 2, the N face, (000-1), of GaN under SiO₂", "note": "The stack was built round an H atom at this site, so a larger passivant may have less room than one that was there as the insulator grew. In HSE06's charge −1 the passivant has left the defect's own atoms, and bonds to Ga18 and Si209. In HSE06's charge −2 the passivant has left the defect's own atoms, and bonds to Si209. With the passivant: In HSE06's charge −1 and −2 every held start rebonded, so that the defect left the site at which it was made, or spread into the glass. A level to a charge that stayed includes that rearrangement, which needn't be undone when the carrier returns.", "HSE06": 2.24, "HISS": 2.66, "TASK": 1.73, "r²SCAN": 1.73}, {"member": "a dangling bond on N, backed by three Ga, at H176, 1.1 Å into the GaN from interface 2, the N face, (000-1), of GaN under SiO₂", "note": "The stack was built round an H atom at this site, so a larger passivant may have less room than one that was there as the insulator grew. In HSE06's charge −1 the passivant has left the defect's own atoms, and bonds to Ga18 and Si209. In HSE06's charge −2 the passivant has left the defect's own atoms, and bonds to Ga18 and Si209. With the passivant: In HSE06's charge −1 and −2 every held start rebonded, so that the defect left the site at which it was made, or spread into the glass. A level to a charge that stayed includes that rearrangement, which needn't be undone when the carrier returns. With the passivant: In r²SCAN charge 0 lies 0.28 eV lower, by its relaxation alone, once the defect has moved to a site nearby, which isn't counted here. ", "HSE06": 2.28, "HISS": 2.7, "TASK": 1.74, "r²SCAN": 1.79}], "agreement": {"margin": 0.05, "HISS against HSE06": {"on_each_member's_sign": {"agree": 4, "disagree": 0}, "on_each_pair's_order": {"agree": 0, "disagree": 0, "too_close_to_tell": 6}, "mean_difference": 0.43, "mean_absolute_difference_as_percent_of_the_mean_size": 19.2, "mean_absolute_difference_in_changes_between_members_as_percent_of_their_mean_size": null}, "TASK against HSE06": {"on_each_member's_sign": {"agree": 4, "disagree": 0}, "on_each_pair's_order": {"agree": 0, "disagree": 0, "too_close_to_tell": 6}, "mean_difference": -0.488, "mean_absolute_difference_as_percent_of_the_mean_size": 21.7, "mean_absolute_difference_in_changes_between_members_as_percent_of_their_mean_size": null}, "r²SCAN against HSE06": {"on_each_member's_sign": {"agree": 4, "disagree": 0}, "on_each_pair's_order": {"agree": 1, "disagree": 0, "too_close_to_tell": 5}, "mean_difference": -0.483, "mean_absolute_difference_as_percent_of_the_mean_size": 21.5, "mean_absolute_difference_in_changes_between_members_as_percent_of_their_mean_size": null}}}]}